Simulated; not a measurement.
{"material": "amorphous SiO₂/largely crystalline HfO₂ with an oxide layer of 75% Mg and 25% Ba", "family": "dipole layers between amorphous silica and largely crystalline hafnia", "design": {"dopant": "Mg", "codopant": "Ba", "share": 25}, "added_cations_1e14_per_cm2": {"Ba": 1.81, "Mg": 5.44}, "method": "Learned potentials made this structure. NEP89 quenched the two films, and PET-MAD relaxed them, and then, with every mass set to 25 u, melted the middle of the stack at 5000 K, held it at 3200 K for 4.5 ps, cooled it to 1400 K in 9 ps and then to 100 K, and relaxed it. r²SCAN at 500 eV (PAW, Γ point, dipole correction) then relaxed it for up to 12 steps, towards 0.12 eV/Å. Atoms tagged 0 stayed where the potentials put them, and those tagged 2 moved as one body. The undoped stacks' and crystalline oxides' values were calculated beforehand in the DFT code, with the same PAW files. A threshold shift is the vacuum step of a blank, which is the same stack with a layer of HfO₂, less this stack's.", "check_against_measurements": "This method missed its check: for six elements, differences between mean shifts were 0.32 V off, where 0.25 was allowed and predicting no change gives 0.44. That supports a large change's direction, and not its size. The other quantities are unchecked. No measured shift was compared for Ba.", "limits": "There is no silicon channel, gate metal or fixed charge, and the layer was put at the interface by hand. The potentials have no explicit long-range electrostatics. PET-MAD's energies favour large dipoles more than r²SCAN's do, so it probably exaggerates differences between layers. The slab's free faces can set its gap. The melt's height is fixed by an assumed volume for each oxide, which the added thickness mostly repeats.", "note": "This is one small glass. Its step scatters from glass to glass by 0.6 to 1.2 V, depending on the layer, so only the mean of many is a prediction. A state's shares are as the DFT code divides it among the atoms, and another division would give other shares.", "zero_of_the_shifts": "The blank only adds HfO₂ to HfO₂, which should shift nothing, yet its vacuum step lies 0.26 ± 0.05 V from that of the stack with no layer, for an unknown cause. So the zero of these shifts is unsure by about that much, and those from the blank were mostly more negative than the measured ones.", "threshold_shift_of_all_cells_V": {"mean": -0.705, "standard_error": 0.079, "cells": 128, "mean_from_the_stack_with_no_layer": -0.441}, "r2SCAN": {"vacuum_step_hafnia_less_silica_eV": -1.549, "slab_gap_eV": 4.129, "highest_filled_state_shares": {"Si": 0.04, "O": 0.94, "Hf": 0.0, "Mg": 0.01, "Ba": 0.0}, "lowest_empty_state_shares": {"Si": 0.02, "O": 0.49, "Hf": 0.4, "Mg": 0.06, "Ba": 0.03}, "threshold_shift_V": 0.041, "largest_force_left_eV_per_angstrom": 0.09, "dopants": {"Ba": {"effective_coordination_number": 7.65, "oxygen_bond_angstrom": 2.854, "share_of_its_oxygens_on_Si": 0.5, "share_of_its_oxygens_on_Hf": 0.75}, "Mg": {"effective_coordination_number": 4.12, "oxygen_bond_angstrom": 2.028, "share_of_its_oxygens_on_Si": 0.43, "share_of_its_oxygens_on_Hf": 0.7}}, "Si_O_Si_bridges": 41, "oxygens_on_one_Si": 14, "O_O_bonds": 0}, "structure_from_the_learned_potentials": {"cell_angstrom": [10.5, 10.5, 29.0], "elements": "Si O O O O O O Si O Si O O Si O Si Si O O O O O O O Si O Si Si Si O Si O O Si O Si O O O Si Si O O O O O O Si Si O O O O O O Si Si O O O O O Si Si O O O O Si O Si O Si O Hf Hf O Hf Hf Hf O O Hf Hf O O Hf Hf O Hf O O O O O O O Hf O Hf Hf O O O Hf O O O O O O Hf O O Hf O O O Hf O O O Hf O O O Hf O Hf O O O O O O O Hf Hf O Hf Hf O O O O O O Mg O Mg Mg O O Mg O O Mg Mg Ba Ba O", "tags": "0001010101010001011001101010100111000001011010011110001100101100101111101222212122212212112121222111122122112211111112222221122111212121122121111111111111111111", "positions_angstrom": [[4.192, 7.309, 6.51], [10.113, 2.678, 7.186], [5.676, 0.878, 5.388], [4.303, 4.549, 12.45], [7.445, 2.252, 6.894], [0.694, 10.389, 13.066], [2.158, 2.069, 6.665], [3.957, 8.949, 11.202], [2.629, 6.923, 6.283], [0.04, 1.076, 12.014], [1.363, 6.406, 8.611], [2.362, 5.689, 10.944], [7.486, 5.762, 8.845], [6.693, 7.176, 8.732], [5.198, 10.013, 6.207], [8.266, 0.345, 10.016], [8.448, 8.192, 6.644], [7.607, 5.35, 10.37], [8.422, 5.983, 14.969], [10.499, 6.681, 6.243], [5.989, 3.708, 5.52], [3.498, 3.271, 10.496], [0.658, 1.562, 15.361], [3.377, 1.341, 7.46], [9.409, 0.152, 11.189], [1.363, 6.176, 6.983], [9.654, 5.964, 13.869], [5.959, 2.256, 6.27], [3.985, 8.26, 12.646], [1.162, 3.162, 7.346], [6.44, 9.789, 7.228], [9.136, 5.445, 12.432], [1.658, 6.982, 10.152], [9.334, 10.003, 14.939], [8.837, 1.728, 7.491], [5.156, 6.067, 6.151], [8.263, 9.516, 9.047], [6.666, 4.734, 7.89], [5.213, 7.354, 9.348], [1.551, 7.952, 15.639], [4.788, 8.552, 5.604], [6.332, 10.012, 12.964], [4.753, 5.877, 10.068], [4.737, 2.256, 7.37], [6.823, 0.67, 10.689], [1.644, 3.34, 8.902], [6.424, 5.077, 6.296], [5.728, 0.578, 11.893], [0.211, 4.87, 14.418], [9.718, 7.628, 13.702], [9.818, 2.115, 12.947], [8.926, 6.031, 8.161], [8.643, 1.626, 9.098], [3.774, 10.405, 6.876], [5.544, 3.634, 13.094], [7.608, 5.678, 11.951], [4.245, 7.67, 8.108], [7.83, 5.786, 5.796], [5.307, 8.549, 10.385], [1.404, 4.589, 6.66], [1.456, 9.657, 15.512], [0.304, 0.095, 14.722], [8.938, 6.659, 6.651], [8.978, 0.225, 6.879], [1.53, 1.42, 18.311], [2.813, 1.052, 8.958], [0.429, 7.486, 11.001], [2.3, 2.282, 9.938], [1.252, 1.652, 11.04], [3.746, 4.859, 10.904], [2.737, 8.298, 10.321], [8.029, 9.513, 7.436], [3.016, 9.834, 17.726], [9.552, 1.488, 23.185], [4.304, 9.321, 22.084], [0.805, 7.882, 23.608], [6.053, 1.486, 23.186], [8.783, 8.033, 15.922], [9.552, 6.737, 23.184], [4.406, 6.776, 18.81], [2.554, 8.204, 21.792], [7.802, 9.324, 22.087], [2.553, 6.734, 23.181], [6.384, 1.843, 18.252], [0.8, 5.441, 23.551], [0.803, 4.07, 22.082], [9.542, 10.422, 19.227], [7.798, 5.444, 23.558], [0.736, 3.277, 18.348], [7.73, 9.837, 19.933], [7.804, 2.636, 23.611], [4.384, 4.321, 19.908], [6.053, 2.956, 21.796], [5.524, 3.722, 14.706], [7.804, 7.885, 23.612], [4.302, 7.882, 23.61], [7.801, 4.074, 22.085], [6.868, 4.384, 12.605], [2.608, 5.683, 19.43], [5.835, 0.27, 19.491], [8.021, 3.399, 16.061], [2.553, 2.954, 21.79], [4.301, 2.633, 23.61], [5.461, 8.054, 14.002], [7.798, 0.194, 23.56], [9.541, 0.234, 21.6], [4.658, 9.086, 15.509], [2.557, 4.208, 17.864], [0.805, 2.632, 23.609], [2.548, 0.23, 21.599], [4.269, 8.392, 17.354], [7.708, 6.808, 19.673], [4.279, 9.515, 20.004], [6.77, 5.221, 15.811], [4.232, 0.075, 11.397], [7.326, 6.924, 17.006], [7.235, 8.608, 14.797], [0.803, 9.32, 22.083], [9.552, 8.208, 21.796], [6.048, 0.233, 21.6], [0.8, 0.191, 23.553], [4.303, 4.071, 22.083], [2.549, 5.48, 21.598], [9.4, 1.824, 18.586], [5.532, 2.046, 12.641], [6.053, 6.734, 23.184], [6.047, 5.483, 21.598], [6.132, 5.64, 19.501], [0.981, 6.605, 19.327], [2.72, 7.324, 16.586], [4.303, 0.191, 23.555], [9.013, 9.23, 17.71], [6.054, 8.207, 21.796], [9.636, 4.458, 18.114], [9.54, 5.484, 21.599], [4.456, 2.998, 18.135], [7.989, 3.23, 18.093], [9.552, 2.958, 21.796], [2.553, 1.484, 23.183], [2.578, 0.141, 19.501], [4.302, 5.44, 23.554], [5.956, 9.48, 17.959], [7.532, 4.125, 19.878], [1.079, 4.038, 20.028], [7.014, 7.112, 12.46], [1.862, 7.412, 14.164], [8.133, 8.8, 13.048], [3.895, 1.996, 16.574], [0.876, 8.221, 12.704], [2.313, 0.8, 16.508], [0.782, 9.706, 19.912], [6.041, 4.458, 17.674], [9.598, 5.978, 19.597], [5.301, 6.343, 15.005], [4.131, 1.541, 19.481], [7.447, 8.302, 18.511], [9.867, 3.066, 14.608], [6.261, 0.806, 15.511], [2.856, 5.092, 14.837], [0.153, 7.456, 16.249]]}, "structure_after_r2SCAN": {"cell_angstrom": [10.5, 10.5, 29.0], "elements": "Si O O O O O O Si O Si O O Si O Si Si O O O O O O O Si O Si Si Si O Si O O Si O Si O O O Si Si O O O O O O Si Si O O O O O O Si Si O O O O O Si Si O O O O Si O Si O Si O Hf Hf O Hf Hf Hf O O Hf Hf O O Hf Hf O Hf O O O O O O O Hf O Hf Hf O O O Hf O O O O O O Hf O O Hf O O O Hf O O O Hf O O O Hf O Hf O O O O O O O Hf Hf O Hf Hf O O O O O O Mg O Mg Mg O O Mg O O Mg Mg Ba Ba O", "tags": "0001010101010001011001101010100111000001011010011110001100101100101111101222212122212212112121222111122122112211111112222221122111212121122121111111111111111111", "positions_angstrom": [[4.192, 7.309, 6.51], [10.113, 2.678, 7.186], [5.676, 0.878, 5.388], [4.371, 4.567, 12.397], [7.445, 2.252, 6.894], [0.686, 10.399, 13.018], [2.158, 2.069, 6.665], [3.942, 8.979, 11.155], [2.629, 6.923, 6.283], [0.012, 1.072, 11.982], [1.363, 6.406, 8.611], [2.375, 5.719, 10.941], [7.486, 5.762, 8.845], [6.693, 7.176, 8.732], [5.198, 10.013, 6.207], [8.242, 0.35, 9.995], [8.448, 8.192, 6.644], [7.57, 5.248, 10.337], [8.485, 5.957, 14.824], [10.499, 6.681, 6.243], [5.989, 3.708, 5.52], [3.47, 3.277, 10.506], [0.735, 1.567, 15.292], [3.377, 1.341, 7.46], [9.353, 0.137, 11.196], [1.363, 6.176, 6.983], [9.729, 5.97, 13.744], [5.959, 2.256, 6.27], [3.985, 8.28, 12.588], [1.162, 3.162, 7.346], [6.44, 9.789, 7.228], [9.204, 5.478, 12.296], [1.653, 6.996, 10.134], [9.376, 10.03, 14.949], [8.837, 1.728, 7.491], [5.156, 6.067, 6.151], [8.263, 9.516, 9.047], [6.666, 4.734, 7.89], [5.213, 7.354, 9.348], [1.6, 7.913, 15.525], [4.788, 8.552, 5.604], [6.338, 10.007, 12.843], [4.755, 5.88, 10.044], [4.737, 2.256, 7.37], [6.776, 0.691, 10.59], [1.644, 3.34, 8.902], [6.424, 5.077, 6.296], [5.712, 0.591, 11.81], [0.275, 4.864, 14.279], [9.756, 7.645, 13.601], [9.802, 2.128, 12.9], [8.926, 6.031, 8.161], [8.643, 1.626, 9.098], [3.774, 10.405, 6.876], [5.583, 3.632, 13.052], [7.651, 5.648, 11.895], [4.245, 7.67, 8.108], [7.83, 5.786, 5.796], [5.296, 8.576, 10.352], [1.404, 4.589, 6.66], [1.503, 9.622, 15.398], [0.34, 0.102, 14.681], [8.938, 6.659, 6.651], [8.978, 0.225, 6.879], [1.626, 1.328, 18.145], [2.813, 1.052, 8.958], [0.412, 7.51, 10.954], [2.29, 2.278, 9.934], [1.221, 1.633, 11.004], [3.747, 4.87, 10.881], [2.713, 8.331, 10.296], [8.029, 9.513, 7.436], [3.133, 9.748, 17.548], [9.646, 1.364, 22.984], [4.398, 9.198, 21.883], [0.9, 7.759, 23.408], [6.147, 1.362, 22.985], [8.842, 8.013, 15.765], [9.646, 6.614, 22.983], [4.517, 6.657, 18.625], [2.648, 8.081, 21.591], [7.896, 9.2, 21.886], [2.648, 6.61, 22.98], [6.488, 1.76, 18.073], [0.894, 5.318, 23.35], [0.897, 3.947, 21.882], [9.639, 10.33, 19.059], [7.892, 5.32, 23.356], [0.846, 3.183, 18.121], [7.822, 9.735, 19.758], [7.898, 2.513, 23.41], [4.477, 4.203, 19.711], [6.148, 2.833, 21.595], [5.517, 3.678, 14.658], [7.898, 7.762, 23.411], [4.397, 7.759, 23.409], [7.896, 3.95, 21.884], [6.948, 4.398, 12.68], [2.712, 5.57, 19.227], [5.931, 0.174, 19.3], [8.131, 3.335, 15.864], [2.647, 2.83, 21.589], [4.395, 2.51, 23.409], [5.518, 8.024, 13.865], [7.892, 0.071, 23.359], [9.635, 0.111, 21.399], [4.737, 9.047, 15.368], [2.649, 4.127, 17.637], [0.9, 2.509, 23.408], [2.643, 0.106, 21.398], [4.382, 8.299, 17.187], [7.812, 6.701, 19.5], [4.382, 9.403, 19.805], [6.829, 5.188, 15.647], [4.201, 0.106, 11.35], [7.344, 6.88, 16.844], [7.31, 8.585, 14.612], [0.898, 9.197, 21.882], [9.646, 8.085, 21.595], [6.142, 0.11, 21.399], [0.894, 0.068, 23.352], [4.397, 3.948, 21.882], [2.644, 5.356, 21.397], [9.489, 1.726, 18.403], [5.564, 2.064, 12.552], [6.148, 6.611, 22.984], [6.141, 5.359, 21.397], [6.237, 5.542, 19.313], [1.088, 6.489, 19.154], [2.783, 7.285, 16.455], [4.398, 0.068, 23.354], [9.096, 9.138, 17.57], [6.148, 8.084, 21.595], [9.741, 4.366, 17.916], [9.635, 5.36, 21.398], [4.586, 2.893, 17.954], [8.102, 3.14, 17.901], [9.647, 2.835, 21.595], [2.647, 1.361, 22.982], [2.674, 0.04, 19.307], [4.397, 5.317, 23.353], [6.065, 9.406, 17.768], [7.632, 4.01, 19.688], [1.182, 3.897, 19.82], [7.039, 7.095, 12.323], [1.894, 7.374, 14.048], [8.158, 8.76, 12.846], [4.016, 1.889, 16.411], [0.921, 8.264, 12.629], [2.439, 0.723, 16.352], [0.876, 9.6, 19.72], [6.162, 4.375, 17.495], [9.71, 5.871, 19.401], [5.354, 6.321, 14.879], [4.236, 1.433, 19.288], [7.538, 8.21, 18.359], [9.857, 3.093, 14.555], [6.39, 0.725, 15.367], [2.883, 5.047, 14.77], [0.202, 7.406, 16.121]]}, "run_times": ["melt and quench of 2 cells with the learned potential PET-MAD, 64 runs (160 atoms): 1,922 to 4,741 s each on 4 vCPUs (AMD EPYC, Intel Xeon).", "r²SCAN relaxation, 128 runs (160 atoms): 96 to 1,049 s each on 16 vCPUs (AMD EPYC, Intel Xeon).", "HSE06 single point, 4 runs (160 atoms): 416 to 700 s each on 16 vCPUs (AMD EPYC, Intel Xeon)."]}